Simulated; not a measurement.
{"formula": "Mn2RhSi", "space_group": "I-4m2", "property": "plasma frequency and Fermi velocity", "method": {"name": "r²SCAN", "program": "The DFT code and BoltzTraP2 26.3.1", "known_error": "In our tests on 28 metals, its plasma frequencies missed the measured ones by 13% in the median and were mostly too high, most of all in the magnets Fe and FeSn, at 1.7 and 2.6 times the measured."}, "notes": ["BoltzTraP2 interpolated the bands from 608 irreducible k-points. The sums over the Fermi surface are at 300 K, without spin–orbit coupling, averaged over magnetic domains. The plasma frequency is Drude's, unscreened. All electrons are taken to have one mean free path λ, which isn't calculated. Correlations that make electrons heavier are left out.", "These are the figures of the magnetic order that is given, and can change much with that order.", "The remaining notes are on the crystal's structure and ground state.", "r²SCAN can give a metal moments that are too large, or that the real one lacks, and can choose the wrong order.", "r²SCAN's large moments on Mn made several metals' volumes over 5% too large in our tests."], "caution": "The crystal's structure or ground state is in some doubt; see the notes after the results.", "values": {"plasma_frequency_eV": 2.28, "rms_fermi_velocity_1e5_m_per_s": 2.26, "resistivity_times_mean_free_path_1e-16_ohm_m2": 22.7, "lowest_plasma_frequency_eV": 2.28, "highest_plasma_frequency_eV": 2.29, "resistivity_times_mean_free_path_along_best_axis_1e-16_ohm_m2": 22.2, "resistivity_times_mean_free_path_along_worst_axis_1e-16_ohm_m2": 23.7}, "structure": {"cell": {"a": 3.853, "c": 7.102}, "sites": [["Mn", "2a", 0, 0, 0], ["Mn", "2c", 0, 0.5, 0.25], ["Rh", "2b", 0, 0, 0.5], ["Si", "2d", 0, 0.5, 0.75]], "relaxed_in": "r²SCAN", "starting_structure": "a calculated one from the Alexandria database"}, "ground_state": {"method": "r²SCAN", "program": "dft", "energy_above_hull_meV_per_atom": 72, "magnetic_order": "antiferromagnetic"}, "notes_on_the_results": {"notes": ["The plasma frequency is 2.28 eV in the ab plane and 2.29 along c, with a root mean square of 2.28. On their own k-mesh, these sums have 0.52 states per eV and atom at the Fermi level.", "The resistivity times λ is 22.2 × 10⁻¹⁶ Ω m² in the ab plane and 23.7 along c, with a harmonic mean of 22.7.", "The remaining notes are on the crystal's structure and ground state.", "In its magnetic order, a distortion strains the crystal by up to 2.0% and shifts atoms by up to 0.05 Å, which is averaged out in the structure that is given."]}, "run_times": {"this_property": ["r²SCAN single point with band energies, 3 runs (8 atoms, 882 k-points, spin-polarised): from 29 s (bands at 320 k-points) to 31 s (bands at 608 k-points) on 16 vCPUs (AMD EPYC), summing to 91 s.", "BoltzTraP2, band interpolation and Boltzmann transport, 2 runs (8 atoms, 10 bands): 4 s (202 irreducible k-points) and 5 s (608 irreducible k-points) on 4 vCPUs (AMD EPYC).", "Together these used 25 vCPU-minutes."]}}